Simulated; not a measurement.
{"formula": "CaBeOsO5", "space_group": "C2/c", "property": "Bader charges", "method": {"name": "r²SCAN, with Bader's analysis of the density", "program": "our DFT code", "known_error": "In our tests on over 100 crystals, our DFT code's and VASP's mean charges of an element differed by 0.01 e in the median, and by about 0.3 e at most, in perchlorates, where our DFT code's match a calculation with all the electrons."}, "notes": ["Sites are numbered by element in the order of the structure's list, and are given only where an element's atoms differ by 0.05 e or more.", "A Bader charge is not an oxidation state: in a salt it's usually smaller, and in an alloy it also counts how the atoms share the space.", "Our own script averages the atoms' charges, and gives any maximum of the density on a bond between two like atoms of a non-metal or metalloid to those atoms.", "Electrons between the atoms, as in an electride, count as an atom's unless the density has a maximum there.", "The values leave out spin–orbit coupling.", "The remaining notes are on the crystal's structure and ground state.", "Without a U, r²SCAN can turn an insulating oxide or halide with moments into a metal.", "The magnetic orders were compared without spin–orbit coupling, which is strong on Os, and can change which is lowest.", "r²SCAN can give a metal moments that are too large, or that the real one lacks, and can choose the wrong order."], "caution": "The crystal's structure or ground state is in some doubt; see the notes after the results.", "values": {"mean_charges_e": {"Ca": 1.63, "Be": 1.76, "Os": 2.61, "O": -1.2}, "charges_of_unlike_sites_e": {"O1": -1.03, "O2": -1.28, "O3": -1.21}, "mean_basin_volumes_Å3": {"Ca": 11.8, "Be": 1.4, "Os": 9.8, "O": 13.2}}, "structure": {"cell": {"a": 6.417, "b": 8.569, "c": 7.107, "beta": 114.65}, "sites": [["Ca", "4e", 0, 0.3393, 0.25], ["Be", "4e", 0, 0.69, 0.25], ["Os", "4a", 0, 0, 0], ["O", "4e", 0, 0.0737, 0.25], ["O", "8f", 0.1006, 0.2057, 0.6147], ["O", "8f", 0.1924, 0.4339, 0.9101]], "relaxed_in": "r²SCAN", "starting_structure": "a calculated one from the Alexandria database"}, "ground_state": {"method": "r²SCAN", "program": "our DFT code", "energy_above_hull_meV_per_atom": 37, "magnetic_order": "antiferromagnetic", "kind_of_order_is_decided_in_this_method": false}, "notes_on_the_results": {"notes": ["The remaining notes are on the crystal's structure and ground state.", "The magnetic order is undecided, since the lowest states are too close to rank with confidence.", "In its magnetic order, a distortion shifts atoms by up to 0.02 Å, which is averaged out in the structure that is given."]}, "run_times": {"this_property": ["Our DFT code, r²SCAN single point with Bader charges (32 atoms, 288 k-points, spin-polarised): 1.9 min on 16 vCPUs (Intel Xeon)."]}}